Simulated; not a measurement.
{"formula": "AgNiPd2O6", "space_group": "C2/m", "property": "magnetic ordering temperature, exchange couplings and magnons", "method": {"name": "r²SCAN linear response, with a classical Monte Carlo", "program": "The DFT code and UppASD 6.0.2"}, "notes": ["These values belong to the calculated collinear order, which may well not be the real one, and another order would have others.", "The spins are turned slightly, with all the electrons free to relax, and the energy is mapped on E = −Σ J e·e over pairs of unit vectors, so a positive J favours parallel spins.", "The response leaves out the U with which the crystal was relaxed.", "The model leaves out anisotropy, which can hold a collinear order against a small gain.", "The Curie–Weiss temperature is much rougher than an ordering temperature, and can have the wrong sign where couplings compete.", "A coupling's neighbours are the number of such pairs that an atom of its first site has, on average.", "An element's sites are numbered as they come in the structure.", "The remaining notes are on the crystal's structure and ground state.", "r²SCAN+U can choose the wrong magnetic order, or give one to a crystal that really has none."], "caution": "Some of these results are doubtful; see the notes after them.", "values": {"curie_temperature_K": null, "mean_field_temperature_K": null, "curie_weiss_temperature_K": -5.2, "model_keeps_the_order": false, "magnon_bandwidth_meV": null, "mean_spins_with_what_they_induce_μB": {"Ni": 1.0}, "chief_couplings": [{"pair": "Ni–Ni", "distance_Å": 5.16, "neighbours": 4, "J_meV": 0.08}, {"pair": "Ni–Ni", "distance_Å": 5.22, "neighbours": 2, "J_meV": -0.75}, {"pair": "Ni–Ni", "distance_Å": 5.91, "neighbours": 2, "J_meV": -0.34}, {"pair": "Ni–Ni", "distance_Å": 6.66, "neighbours": 2, "J_meV": -0.19}, {"pair": "Ni–Ni", "distance_Å": 8.95, "neighbours": 2, "J_meV": 0.31}, {"pair": "Ni–Ni", "distance_Å": 9.01, "neighbours": 4, "J_meV": 0.07}]}, "structure": {"cell": {"a": 5.223, "b": 8.906, "c": 5.915, "beta": 106.85}, "sites": [["Ag", "2a", 0, 0, 0], ["Ni", "2d", 0, 0.5, 0.5], ["Pd", "4h", 0, 0.1668, 0.5], ["O", "4i", 0.2089, 0, 0.6897], ["O", "8j", 0.2215, 0.3427, 0.6727]], "relaxed_in": "r²SCAN+U (U = 2.4 eV on Ni)", "starting_structure": "a calculated one, made by putting other elements into a structure from the Materials Project or the Crystallography Open Database and relaxing it with the learned potential PET-OMat"}, "ground_state": {"method": "r²SCAN+U", "program": "dft", "energy_above_hull_meV_per_atom": null, "magnetic_order": "ferromagnetic", "kind_of_order_is_decided_in_this_method": false}, "notes_on_the_results": {"notes": ["In this calculation it is an insulator, with a gap of 0.21 eV. That is judged on a k-mesh, between whose points so narrow a gap may close. The moment on O1 (0.10 μB) counts as induced, and not as a spin. Induced moments are by Hirshfeld's partitioning.", "All of one atom's couplings add up to: Ni −1.35 meV. The model fades them out between 7 and 14 Å, and each sum is of the faded ones, though the chief couplings are given whole.", "Cooled in UppASD, the model ends in another collinear order, 1.9 meV per spin below this order. In that state the Ni–Ni pairs at 5.22 Å that are parallel in this order have a mean cosine of −1.00, and the Ni–Ni pairs at 5.91 Å that are parallel in this order have a mean cosine of −1.00.", "In a classical Monte Carlo (UppASD) the cooled state orders at 5.3 K, against 9.5 K in mean field. Since that state isn't the collinear order that was calculated, neither of its temperatures is given as a value. Couplings from small turns may not hold so far from the calculated order, so they suggest only that turning some spins would lower it.", "The response is on a k-mesh of 192 points, with a smearing of 0.05 eV.", "The remaining notes are on the crystal's structure and ground state.", "The energy above the hull isn't given, since it didn't pass our checks.", "The magnetic order is undecided, since the lowest states are too close to rank with confidence.", "The gap depends on the order: in r²SCAN+U and on the same k-points, another state, with opposed spins and no net moment, has a gap of 0.40 eV.", "The crystal comes out as a metal with its U, which suits insulators: a U favours moments, and an order of charges or orbitals that would open a gap can be missed."]}, "run_times": {"this_property": ["r²SCAN single point (10 atoms, 108 k-points, spin-polarised, light settings): 22 s on 4 vCPUs (AMD EPYC).", "r²SCAN single point with exchange couplings (10 atoms, 192 k-points, spin-polarised): 8.2 min on 4 vCPUs (Intel Xeon).", "UppASD, classical Heisenberg Monte Carlo temperature scan with the model's ground state (1 spin and 47 couplings per cell, supercells of some thousands of spins): 1.7 min on 2 vCPUs (AMD EPYC).", "Together these used 38 vCPU-minutes."]}}